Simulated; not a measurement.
{"formula": "ZnO", "space_group": "P6_3mc", "property": "relaxed structure and formation energy", "method": {"name": "r²SCAN", "program": "dft", "known_error": "On oxides and halides in our tests, it missed measured formation enthalpies by 0.07 eV per atom and volumes by 1% on average. Its competing phases and elements may have used one too. Put on one zero, their energies agreed within 0.13 meV per atom in nine of ten, but about one magnetic run in fifty ended in another state."}, "notes": ["A learned potential took the relaxation's first steps, and DFT finished it. No distortion of lower symmetry was looked for, except any that an order of spins or orbitals brings, so the crystal may be unstable against one.", "The hull is built from a list of measured and predicted phases of these elements, in the same method. Most of those were relaxed by a learned potential and then loosely by DFT, which in a few left the potential's cell as it was.", "The formation energy is relative to hcp Zn and O₂ molecules.", "The gap of an oxide of Zn, Cd, In or tetravalent Sn in r²SCAN is often half the real one."], "structure": {"cell": {"a": 3.235, "c": 5.212}, "sites": [["Zn", "2b", "1/3", "2/3", 0], ["O", "2b", "1/3", "2/3", 0.3795]], "relaxed_in": "r²SCAN", "before_relaxation": {"source": "a measured one from the Crystallography Open Database", "space_group": "P6_3mc", "cell": {"a": 3.249, "c": 5.206}, "sites": [["Zn", "2b", "1/3", "2/3", 0], ["O", "2b", "1/3", "2/3", 0.379]]}}, "values": {"formation_energy_eV_per_atom": -1.636, "energy_above_hull_meV_per_atom": 0, "cohesive_energy_eV_per_atom": 3.79, "band_gap_eV": 1.24, "gap_is_direct": true, "least_direct_gap_eV": 1.24, "density_g_per_cm3": 5.72, "volume_Å3_per_atom": 11.81, "magnetic_order": "none", "dimensions_of_bonding": 3, "is_polar": true, "nearest_neighbours_Å": {"Zn–O": 1.97}, "neighbours": {"Zn": "4 O (3 at 1.97 and 1 at 1.98 Å) [ZnO₄ tetrahedron]", "O": "4 Zn (3 at 1.97 and 1 at 1.98 Å)"}, "shortest_distances_of_other_pairs_Å": {"Zn–Zn": 3.21}, "lowest_mixture_of_other_formulas": [{"formula": "ZnO2", "space_group": "Pa-3", "share_of_atoms": 0.75, "formation_energy_eV_per_atom": -0.887, "structure_is_from": "the Materials Project"}, {"formula": "Zn", "share_of_atoms": 0.25}], "energy_above_that_mixture_meV_per_atom": -971}, "measured": ["Measured at 298 K: a = 3.249 Å and c = 5.206 Å (Schreyer et al., Journal of Applied Crystallography, 2014; COD 2300450). The relaxed volume is 0.8% smaller. In the measured cell, the relaxed fractional coordinates put every atom within 0.01 Å of its measured place.", "The measured enthalpy of formation is −1.817 eV per atom, at room temperature, taken here to be of the form with space group P6_3mc (quoted by Friedrich et al., arXiv:1811.08952, 2018).", "The measured band gap is 3.44 eV, at an unstated temperature, by polarised photoreflectance, on a single crystal, taken here to be of the form with space group P6_3mc (quoted by Pedesseau et al., arXiv:1612.05575, 2016).", "The measured binding energy of the exciton is 0.06 eV, at room temperature (quoted by Sha et al., Scientific Reports, 2015).", "The measured slope of the gap with pressure is 24.7 meV/GPa (quoted by Wagner et al., arXiv:1312.0529, 2013).", "The measured zero-point shift of the gap is −164 meV, from the gap's dependence on isotopic mass (quoted by Miglio et al., arXiv:2011.12765, 2020).", "The measured electron mass is 0.24 mₑ (quoted by Makino et al., arXiv:cond-mat/0503386, 2005).", "The measured positron lifetime in the perfect crystal is 159 ps (quoted by Zhang et al., arXiv:1505.00340, 2015).", "Another published value of the positron lifetime in the perfect crystal is 170 ps, on a single crystal (quoted by Tuomisto and Makkonen, Reviews of Modern Physics, 2013).", "The measured positron lifetime in a vacancy of Zn is 230 ps, by the paper's assignment, on an electron-irradiated single crystal (quoted by Tuomisto and Makkonen, Reviews of Modern Physics, 2013).", "The measured bulk modulus is 143 GPa, from the elastic constants, on a single crystal (quoted by Toher et al., arXiv:1611.05714, 2016).", "The measured isotropic Poisson's ratio is 0.345, from the elastic constants, on a single crystal (quoted by Toher et al., arXiv:1611.05714, 2016).", "The measured longitudinal speed of sound is 5.96 km/s, from the elastic constants, on a single crystal (assessed by Anderson, American Mineralogist, 1966).", "The measured transverse speed of sound is 2.84 km/s, from the elastic constants, on a single crystal (assessed by Anderson, American Mineralogist, 1966).", "The measured Debye temperature is about 414 K, from the heat capacity at low temperatures (assessed by Pässler, Physica Status Solidi (b), 2009).", "The measured pressure of the first change of structure is 10.1 GPa, to the rock-salt structure, at room temperature, by x-ray diffraction, on a powder (Yan et al., Scientific Reports, 2016).", "The measured melting point is 2248 K, at the triple point, under 1.06 bar (quoted by Klimm et al., arXiv:0712.1444, 2007).", "The measured heat capacity is 20.21 J/(K·mol of atoms), at 298 K (assessed by Robie and Hemingway, U.S. Geological Survey Bulletin 2131, 1995).", "The measured standard entropy is 21.58 J/(K·mol of atoms), at 298.15 K, by adiabatic calorimetry (Robie et al., Journal of Chemical Thermodynamics, 1989).", "The measured linear thermal expansion is 2.49 × 10⁻⁶/K, along c, at 300 K (quoted by Adachi, Properties of Semiconductor Alloys, 2009).", "The measured linear thermal expansion is 4.31 × 10⁻⁶/K, in the basal plane, at 300 K (quoted by Adachi, Properties of Semiconductor Alloys, 2009).", "The measured thermal conductivity of the lattice is 55 W/(m K), along c, at room temperature, by time-domain thermoreflectance, on a single crystal (Jiang et al., arXiv:1704.02358, 2017).", "The measured thermal conductivity of the lattice is 42 ± 5.8 W/(m K), in the basal plane, at room temperature, by time-domain thermoreflectance, on a single crystal (Jiang et al., arXiv:1704.02358, 2017).", "The measured highest zone-centre phonon that isn't an LO mode is 552 cm⁻¹, the silent B1 mode, at 10 K, by inelastic neutron scattering, on a single crystal (Serrano et al., Physical Review B, 2010).", "The measured static permittivity is 8.49, along c, by spectroscopic ellipsometry (quoted by Galdámez-Martinez et al., Nanomaterials, 2020).", "The measured static permittivity is 7.4, in the basal plane, by spectroscopic ellipsometry (quoted by Galdámez-Martinez et al., Nanomaterials, 2020).", "The measured electronic permittivity is 3.72, along c, by spectroscopic ellipsometry (quoted by Galdámez-Martinez et al., Nanomaterials, 2020).", "The measured electronic permittivity is 3.68, in the basal plane, by spectroscopic ellipsometry (quoted by Galdámez-Martinez et al., Nanomaterials, 2020).", "The measured refractive index is 1.933, for light of 2,000 nm polarised along c, by minimum deviation in a prism, on a single crystal (Bond, Journal of Applied Physics, 1965).", "The measured refractive index is 1.92, for light of 2,000 nm polarised in the basal plane, by minimum deviation in a prism, on a single crystal (Bond, Journal of Applied Physics, 1965).", "The measured piezoelectric coefficient d₃₃ is 12.4 pC/N, on a single crystal (quoted by Zhao et al., Nano Letters, 2004).", "The measured ionisation energy is 7.82 eV, on the (11-20) face (quoted by Mora-Fonz et al., The Journal of Physical Chemistry C, 2015).", "The measured electron affinity is 4.6 eV, on the (10-10) face (quoted by Mora-Fonz et al., The Journal of Physical Chemistry C, 2015).", "The measured electron affinity is 4.38 eV, on the (11-20) face (quoted by Mora-Fonz et al., The Journal of Physical Chemistry C, 2015).", "The measured quadrupole coupling of its Zn atoms is 2.406 MHz, for ⁶⁷Zn, at 296 K, by nuclear magnetic resonance, on a single crystal (Bastow and Stuart, Physica Status Solidi (b), 1988).", "The measured isotropic chemical shift of its O atoms is −18 ppm, relative to liquid water (quoted by Fernandes et al., RSC Advances, 2018).", "The measured elastic constants are C₁₁ = 209.7 GPa, C₁₂ = 121.1 GPa, C₁₃ = 105.1 GPa, C₃₃ = 210.9 GPa and C₄₄ = 42.5 GPa, at room temperature, on a single crystal (quoted by Yousefpour and Bhattacharya, arXiv:2612.09144, 2026).", "A measured enthalpy of formation is usually for about 298 K, and from the elements in their standard states. It includes zero-point motion and the heat that the compound and its elements take up from 0 K, which a calculated formation energy leaves out.", "A measured gap includes the effects of vibrations and of spin–orbit coupling, which usually narrow it, and an optical one is lower again by the exciton's binding. Where the gap is indirect, a value that isn't said to be direct or indirect may be the lowest direct gap.", "Measured: band gap 3.3 eV (298 K).", "Measured: band gap 3.2 eV (wurtzite).", "Measured: band gap 3.4 eV.", "Measured: band gap 3.37 eV (300 K).", "Measured: cohesive energy 174 kcal/mol, or 3.77 eV per atom.", "Measured: cohesive energy 3.8 eV per atom (heat of atomization, solid oxide).", "Measured: cohesive energy 174 kcal/mol.", "Measured: density 5.66 g/cm³ (300 K).", "Measured: density 5.61 g/cm³ (bulk).", "Measured: density 5.67 g/cm³ (zincite).", "Measured: formation enthalpy -348 kJ/mol (zincite, 298 K).", "Measured: formation enthalpy -348 kJ/mol (hexagonal, 293 K).", "Measured: formation enthalpy -348.28 kJ/mol (298.15 K).", "Measured: volume 11.80 Å³/atom (diffraction).", "Measured: volume 11.90 Å³/atom (298 K, diffraction).", "Measured: volume 11.90 Å³/atom (293 K, diffraction)."], "notes_on_the_results": {"notes": ["Through its 4 O, Zn shares corners with 12 Zn (Zn–O–Zn 109 to 110°).", "Another structure of this formula, one from the Materials Project in space group F-43m, lies 9 meV per atom above the crystal.", "The relaxed crystal is itself among the listed phases, one from the Materials Project, and the Materials Project or the COD lists a sample in its space group.", "No moments survive from a start with parallel spins.", "The band gap is direct, at Γ."]}, "run_times": {"relaxation_and_ground_state": ["r²SCAN single point, 2 runs (4 atoms): 5 s (1,008 k-points) and 6 s (245 k-points, spin-polarised) on 4 vCPUs (Intel Xeon).", "r²SCAN relaxation (4 atoms, 245 k-points, 4 steps): 5 s on 4 vCPUs (Intel Xeon).", "r²SCAN single point with band energies, 2 runs (4 atoms, 245 k-points): 4 s (bands at 3 k-points) and 6 s (bands at 125 k-points) on 4 vCPUs (Intel Xeon).", "Together these used 1.7 vCPU-minutes."]}}